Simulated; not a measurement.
{"formula": "LaSb3O9", "space_group": "Cmcm", "property": "surface energy and band edges", "of": {"face": "(1 1 0)", "termination": "half a plane of O, with half a plane of Sb at 0.44 Å, half a plane of O at 0.89 Å and 2 O at 1.31 Å beneath it as cut"}, "method": {"name": "r²SCAN on a slab, with HSE06 for the band edges that are marked so", "program": "dft", "known_error": "In our tests on ten faces, ionisation energies were on average 0.4 eV off in HSE06 and 0.8 in r²SCAN, and up to 1.1 and 1.7 too low (MgO), and seven faces' affinities 0.3 and 0.4 eV off on average, and up to 0.9 and 1.2; the surface energy is untested."}, "notes": ["The band edges are the crystal's own, and leave out the face's states in the gap.", "The cut isn't flat, but goes round some atoms.", "The cut breaks 9.2 Sb–O (1.99 to 2.00 Å) and 3.1 La–O (2.55 Å) bonds per nm², for the two new faces together.", "The slab is bare and stoichiometric. A learned potential (PET-OMat) chose its cut and starting positions, from which r²SCAN relaxed it, with its middle held. A reconstruction may have been missed.", "The values leave out spin–orbit coupling.", "The remaining notes are on the crystal's structure and ground state.", "The gap in r²SCAN is typically 20 to 30% too narrow, by our tests."], "values": {"surface_energy_J_per_m2": 1.41, "ionisation_energy_eV": 7.58, "electron_affinity_eV": 5.13, "ionisation_energy_hse06_eV": 8.45, "electron_affinity_hse06_eV": 4.93, "gap_at_face_eV": 1.81, "filled_surface_states_above_valence_top_eV": 0.65, "tensile_surface_stress_averaged_over_directions_N_per_m": -0.3, "outer_atoms_move_out_from_slab_middle_A": {"O": 0.34}}, "structure": {"cell": {"a": 6.556, "b": 8.894, "c": 11.816}, "sites": [["La", "4c", 0, 0.2552, 0.25], ["Sb", "4a", 0, 0, 0], ["Sb", "8f", 0, 0.3783, 0.5917], ["O", "4c", 0, 0.5607, 0.25], ["O", "8f", 0, 0.1638, 0.6151], ["O", "8f", 0, 0.3961, 0.074], ["O", "16h", 0.196, 0.112, 0.0984]], "relaxed_in": "r²SCAN", "starting_structure": "a measured one from the Crystallography Open Database", "slab": {"atoms": 78, "thickness_A": 15.8, "surface_cell": {"a": 5.53, "b": 11.82, "gamma": 90.0}}}, "ground_state": {"method": "r²SCAN", "program": "dft", "energy_above_hull_meV_per_atom": 0, "magnetic_order": "none"}, "notes_on_the_results": {"notes": ["The remaining notes are on the crystal's structure and ground state.", "The crystal's relaxation began in space group P2_1/m with 26 atoms in the primitive cell, and ended within 0.03 Å of the higher symmetry of space group Cmcm."]}, "run_times": {"this_property": ["The learned potential PET-OMat, first guess at the structure, which DFT may not use (26 atoms): 8 s on 4 vCPUs (Intel Xeon).", "The learned potential PET-OMat, screening and relaxations of candidate slabs, 4 runs: from 2.2 min (at most 128 atoms, 1 face) to 12 min (at most 128 atoms, 13 faces) on 16 vCPUs (AMD EPYC), summing to 24 min.", "r²SCAN relaxation in a fixed cell, 6 runs (cell with vacuum): from 27 s (52 atoms, 6 k-points, 7 steps) to 1.7 min (156 atoms, 4 k-points, 7 steps) on 16 vCPUs (AMD EPYC), summing to 5.4 min.", "r²SCAN single point, 10 runs: from 13 s (52 atoms, 24 k-points) to 76 s (156 atoms, 6 k-points, cell with vacuum) on 16 vCPUs (AMD EPYC), summing to 5.4 min.", "r²SCAN single point, 2 runs (26 atoms): 25 s (40 k-points) and 28 s (48 k-points) on 4 vCPUs (AMD EPYC).", "r²SCAN single point with band energies, 3 runs (cell with vacuum): from 88 s (78 atoms, 8 k-points, bands at 18 k-points) to 3.0 min (156 atoms, 6 k-points, bands at 14 k-points) on 16 vCPUs (AMD EPYC), summing to 6.9 min.", "r²SCAN single point with band energies, 2 runs (26 atoms, bands at 1 k-point): 13 s (20 k-points) and 16 s (24 k-points) on 4 vCPUs (AMD EPYC).", "HSE06 single point, 4 runs: from 23 s (26 atoms, 24 k-points) to 4.8 min (104 atoms, 4 k-points, cell with vacuum) on 16 vCPUs (AMD EPYC), summing to 9.5 min.", "Together these used 14 vCPU-hours.", "These runs were for 3 cuts of its faces together."]}}